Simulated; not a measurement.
{"formula": "EuBiW2O9", "space_group": "Pnma", "property": "relaxed structure and ground state", "method": {"name": "r²SCAN0", "program": "dft", "in_general": "The crystal is relaxed with density functional theory in a plane-wave PAW code, using r²SCAN0, a hybrid of r²SCAN with a quarter of exact exchange, with spin. DFT starts from a learned potential's guess (PET-MAD or PET-OMat) where that lies near the starting structure, and from the starting structure too where the guess goes far. A few collinear magnetic orders are tried wherever a moment survives, and the relaxation keeps the starting symmetry unless such an order lowers it. All this is at 0 K, for perfectly ordered crystals, without zero-point energy, spin–orbit coupling, a Hubbard U or long-range dispersion forces. Here r²SCAN relaxes each crystal first and searches its magnetic orders. r²SCAN0 then relaxes it again on a coarser k-mesh, and its energy is corrected to the usual mesh by the change that r²SCAN shows between the two. In HSE06, where we tested it, that leaves an error of about 2 meV per atom in an insulator, and up to 20 in a metal. Where both functionals give a crystal no moments and a gap of over 0.15 eV, and r²SCAN shows that the coarser mesh displaces its structure, that is corrected in the same way.", "caveats": ["Spin–orbit coupling, which is left out, may narrow this gap. In our tests on 266 insulators with bismuth, pooled over methods from PBE and r²SCAN to hybrids and G₀W₀, it took 0.45 eV off the gap in the median, and up to 1.7."]}, "notes": ["Eu's 4f electrons are in the valence. Functionals often place such levels poorly, and we haven't tested r²SCAN0 on them."], "caution": "Some of these results are doubtful; see the notes after them.", "values": {"volume_Å3_per_atom": 13.88, "density_g_per_cm3": 8.03, "formation_energy_eV_per_atom": -2.32, "band_gap_eV": 4.18, "least_direct_gap_eV": 4.19, "magnetic_order": "ferromagnetic", "net_spin_moment_μB_per_formula_unit": 6.0, "largest_atomic_spin_moment_μB": 5.9}, "structure": {"cell": {"a": 32.178, "b": 5.63, "c": 3.984}, "sites": [["Eu", "4c", 0.1669, 0.25, 0.2306], ["Bi", "4c", 0.0275, 0.25, 0.8105], ["W", "4c", 0.2941, 0.25, 0.2943], ["W", "4c", 0.422, 0.25, 0.794], ["O", "4c", 0.2403, 0.25, 0.2213], ["O", "4c", 0.298, 0.25, 0.7373], ["O", "4c", 0.4279, 0.25, 0.2364], ["O", "8d", 0.0281, 0.524, 0.2298], ["O", "8d", 0.1113, 0.5044, 0.2307], ["O", "8d", 0.1786, 0.0235, 0.7262]], "relaxed_in": "r²SCAN0", "starting_structure": "a measured one from the Crystallography Open Database", "before_relaxation": {"space_group": "Pnma", "cell": {"a": 32.295, "b": 5.652, "c": 3.985}, "sites": [["Eu", "4c", 0.1667, 0.25, 0.2364], ["Bi", "4c", 0.0276, 0.25, 0.794], ["W", "4c", 0.294, 0.25, 0.3002], ["W", "4c", 0.422, 0.25, 0.7976], ["O", "4c", 0.2414, 0.25, 0.226], ["O", "4c", 0.2984, 0.25, 0.742], ["O", "4c", 0.4269, 0.25, 0.243], ["O", "8d", 0.0281, 0.5237, 0.2357], ["O", "8d", 0.1114, 0.5047, 0.2329], ["O", "8d", 0.1788, 0.0254, 0.7294]]}}, "measured": ["The calculation began from the structure of COD 7016236 (Li et al., Dalton Transactions, 2011, doi:10.1039/c1dt10460h)."], "notes_on_the_results": {"notes": ["Relaxed EuBiW₂O₉: space group Pnma, 52 atoms in the primitive cell, 13.88 Å³ per atom, 8.03 g/cm³", "Neighbours: Eu has 7 O at 2.29 to 2.41 Å [2 more O at 3.03 Å]. Bi has 6 O (2 at 2.20, 2 at 2.27 and 2 at 2.78 Å) [2 more O at 3.17 Å]. W1 has 5 O (4 at 1.75 to 1.79 and 1 at 2.22 Å) [WO₅ trigonal bipyramid]. W2 has 6 O (3 at 1.77, 2 at 2.06 and 1 at 2.23 Å) [WO₆ octahedron, uneven bonds, angles 76 to 103°]. O1 and O5 have 1 W at 1.75 to 1.77 Å and 1 Eu at 2.29 to 2.36 Å. O2 and O3 have 2 W (1 at 1.77 and 1 at 2.22 to 2.23 Å) (169 to 173° apart). O4 has 1 W at 2.06 Å and 3 Bi (1 at 2.20, 1 at 2.27 and 1 at 2.78 Å). O6 has 1 W at 1.79 Å and 2 Eu at 2.38 and 2.41 Å. The shortest Bi–W distance is 3.42 Å, Eu–W 3.54 Å, Bi–Bi 3.65 Å, Eu–Eu 3.98 Å and W–W 3.98 Å.", "DFT ends in this structure both from the starting structure and from a learned potential's guess. Those two relaxations were in r²SCAN, from whose result r²SCAN0 went on.", "Formation energy: −2.320 eV per atom, from distorted bcc Eu (space group Cmme, antiferromagnetic in the lowest state that our search found in r²SCAN0), rhombohedral Bi (space group R-3m), bcc W (space group Im-3m) and O₂ molecules.", "A moment of about 6 μB marks Eu as trivalent, or nearly so. The real trivalent ion has no moment in its ground state, since its orbital moment, which is left out here, cancels its spin. Functionals also tend to put its one empty majority-spin 4f level too low, which can make a gap far too narrow.", "Magnetism: undecided, since r²SCAN0 can't rank its best parallel and opposed orders. The results here are for the one that is ferromagnetic, with a net moment of 6.00 μB per formula unit (μ₀M = 0.388 T). The moments within atomic spheres, whose radii are about 0.4 of each atom's shortest bond and so grow with it, are Eu 5.90 μB. r²SCAN searched the magnetic orders from five collinear starts, and its best with opposed spins was then relaxed in r²SCAN0 too. In r²SCAN0 that lies within 0.1 meV per Eu of parallel spins, which is too little to rank them.", "r²SCAN had relaxed the crystal to 14.09 Å³ per atom.", "Band gap (r²SCAN0): 4.18 eV, indirect, from a point near k = (0.17, 0.3, 0) to a point near k = (0, 0, 0.2). Both edges belong to the majority spin. The least direct gap within one spin is 4.19 eV, at a point near k = (0.17, 0.3, 0). Spin–orbit coupling, which is left out, may narrow this gap. In our tests on 266 insulators with bismuth, pooled over methods from PBE and r²SCAN to hybrids and G₀W₀, it took 0.45 eV off the gap in the median, and up to 1.7. On this structure r²SCAN's gap is 0.40 eV, from a point near k = (0.33, 0.33, 0.5) to a point near k = (0, 0.29, 0.07), and its least direct gap within one spin is 0.43 eV. Here k is in the reciprocal axes of the conventional cell."], "on_the_method": {"caveats": ["A moment of about 6 μB marks Eu as trivalent, or nearly so. The real trivalent ion has no moment in its ground state, since its orbital moment, which is left out here, cancels its spin. Functionals also tend to put its one empty majority-spin 4f level too low, which can make a gap far too narrow."]}}, "run_times": {"this_calculation": ["The learned potential PET-OMat, first guess at the structure, which DFT may not use (52 atoms): 15 s on 4 vCPUs (AMD EPYC).", "r²SCAN single point, 14 runs (52 atoms, spin-polarised): from 41 s (35 k-points, light settings) to 3.0 min (128 k-points) on 16 vCPUs, summing to 24 min.", "r²SCAN single point, 2 runs (52 atoms, 8 k-points, spin-polarised): 41 to 49 s each on 4 vCPUs (AMD EPYC).", "r²SCAN relaxation, 2 runs (52 atoms, spin-polarised): 1.7 min (20 k-points, 8 steps) and 2.2 min (60 k-points, 11 steps) on 16 vCPUs.", "r²SCAN0 single point, 3 runs (52 atoms, spin-polarised): from 99 s (15 k-points) to 2.9 min (8 k-points) on 32 vCPUs (AMD EPYC), summing to 7.0 min.", "PBEsol+U single point, 4 runs (52 atoms, 12 k-points, spin-polarised): 58 s to 2.2 min each on 4 vCPUs, summing to 5.6 min.", "PBEsol+U search for the lowest filling of the orbitals, 2 runs (52 atoms, 12 k-points, spin-polarised, light settings): 5.3 to 11 min each on 16 vCPUs (Intel Xeon).", "r²SCAN0 single point, 2 runs (52 atoms, 8 k-points, spin-polarised): 13 min each on 32 vCPUs (AMD EPYC).", "r²SCAN0 relaxation, 2 runs (52 atoms, 8 k-points, spin-polarised): 6.6 min (8 steps) and 6.7 min (9 steps) on 32 vCPUs (AMD EPYC).", "r²SCAN single point with band energies, 2 runs (52 atoms, 60 k-points, spin-polarised): 60 s (bands at 24 k-points) and 3.4 min (bands at 71 k-points) on 16 vCPUs.", "r²SCAN0 single point with band energies (52 atoms, 15 k-points, bands at 3 k-points, spin-polarised): 2.5 min on 32 vCPUs (AMD EPYC).", "Together these used 40 vCPU-hours."]}}